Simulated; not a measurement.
{"formula": "VSb2O5", "space_group": "Pnma", "property": "Bader charges", "method": {"name": "r²SCAN+U (U = 1 eV on V), with Bader's analysis of the density", "program": "our DFT code", "known_error": "In our tests on over 100 crystals, our DFT code's and VASP's mean charges of an element differed by 0.01 e in the median, and by about 0.3 e at most, in perchlorates, where our DFT code's match a calculation with all the electrons."}, "notes": ["Sites are numbered by element in the order of the structure's list, and are given only where an element's atoms differ by 0.05 e or more.", "A Bader charge is not an oxidation state: in a salt it's usually smaller, and in an alloy it also counts how the atoms share the space.", "Our own script averages the atoms' charges, and gives any maximum of the density on a bond between two like atoms of a non-metal or metalloid to those atoms.", "The values leave out spin–orbit coupling.", "The remaining notes are on the crystal's structure and ground state.", "r²SCAN+U can choose the wrong magnetic order, or give one to a crystal that really has none.", "A U can give moments to a compound with one d electron that really has none, as it does the metal SrVO₃, and VO₂, whose ions really pair."], "values": {"mean_charges_e": {"V": 2.08, "Sb": 1.97, "O": -1.21}, "charges_of_unlike_sites_e": {"O1": -0.89, "O2": -1.28, "O3": -1.29}, "mean_basin_volumes_Å3": {"V": 7.9, "Sb": 20.4, "O": 14.4}}, "structure": {"cell": {"a": 5.511, "b": 17.935, "c": 4.875}, "sites": [["V", "4c", 0.1723, 0.25, 0.1208], ["Sb", "8d", 0.1777, 0.5891, 0.9678], ["O", "4c", 0.1586, 0.25, 0.7936], ["O", "8d", 0.0763, 0.6787, 0.7426], ["O", "8d", 0.1342, 0.0439, 0.1604]], "relaxed_in": "r²SCAN+U (U = 1 eV on V)", "starting_structure": "a measured one from the Crystallography Open Database"}, "ground_state": {"method": "r²SCAN+U", "program": "our DFT code", "energy_above_hull_meV_per_atom": 15, "magnetic_order": "antiferromagnetic"}, "run_times": {"this_property": ["Our DFT code, r²SCAN+U single point with Bader charges (64 atoms, 48 k-points, spin-polarised): 2.5 min on 16 vCPUs (AMD EPYC)."]}}